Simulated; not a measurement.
{"formula": "Ba2GaAsO", "space_group": "P2_1/m", "property": "infrared spectrum", "method": {"name": "r²SCAN+rVV10, from the harmonic vibrations at Γ and the Born charges, with the response to a field in r²SCAN", "program": "dft", "known_error": "In our tests of r²SCAN on 200 measured infrared and Raman lines of 41 crystals, half of the frequencies were within 1.6% and nine in ten within 7%, soft ones worst, but no intensity was compared with a measurement."}, "notes": ["By symmetry, the optical modes are 10Ag + 5Bg, seen in Raman spectra alone; and 4Au + 8Bu, seen in infrared spectra alone.", "Only a few kinds of bond are examined in naming a mode's motion, so it may also stretch others.", "The lines are at their harmonic, transverse frequencies. Stability away from Γ wasn't calculated. Intensities are areas, averaged over directions and for a mole of the formula as it's written. A relative one has the largest as 100, and is null where symmetry forbids the line. Brackets give the direction of the field that is absorbed. Only the main shares of the kinetic energy are given."], "caution": "Some of these results are doubtful; see the notes after them.", "values": {"infrared_active_lines": 12, "strongest_line_cm-1": null}, "structure": {"cell": {"a": 6.519, "b": 4.44, "c": 9.445, "beta": 100.71}, "sites": [["Ba", "2e", 0.1923, 0.25, 0.401], ["Ba", "2e", 0.6995, 0.25, 0.9379], ["Ga", "2e", 0.6692, 0.25, 0.3177], ["As", "2e", 0.1481, 0.25, 0.7795], ["O", "2e", 0.4045, 0.25, 0.1934]], "relaxed_in": "r²SCAN+rVV10", "starting_structure": "a calculated one from the Alexandria database"}, "ground_state": {"method": "r²SCAN+rVV10", "program": "dft", "energy_above_hull_meV_per_atom": 67, "magnetic_order": "none"}, "notes_on_the_results": {"notes": ["In r²SCAN+rVV10 the gap is only 0.16 eV, under the 0.3 eV that we ask of an infrared spectrum. So the spectrum's numbers are only as calculated, and none but the number of lines counts as a value.", "The Born charges, as means over directions and each element's atoms, are 2.67 for Ba, 0.87 for Ga, −3.30 for As and −2.90 for O. A line's dipole needn't follow from the mean Born charges, since their principal values run from 1.80 to 3.47 for Ba, from −0.52 to 2.19 for Ga, from −4.60 to −2.48 for As and from −3.92 to −2.39 for O.", "The remaining notes are on the crystal's structure and ground state.", "In r²SCAN+rVV10, a gap as narrow as this crystal's is often half the real one, or less."]}, "run_times": {"this_property": ["r²SCAN+rVV10 finite-difference Γ-point phonons with their ground state (10 atoms, 144 k-points): 3.5 min on 16 vCPUs (Intel Xeon).", "r²SCAN DFPT permittivity and Born charges with their ground state (10 atoms, 144 k-points, further k-points of its own for the field's response): 1.8 min on 16 vCPUs (Intel Xeon).", "Together these used 85 vCPU-minutes."]}}